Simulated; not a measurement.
{"formula": "SrInPuO6", "space_group": "P-31c", "property": "refractive index and optical absorption", "method": {"name": "r²SCAN by independent particles, moved to HSE06's gap, without excitons, local fields, phonons or spin–orbit coupling", "program": "dft", "known_error": "We have no test on magnets, and in our tests on 54 other crystals with direct gaps over 1.2 eV, it missed the refractive index measured below the gap by 3% on average."}, "notes": ["In a magnet one shift for all transitions is crude, and those within an ion's own shell, which colour many such crystals, are missing. With Pu, spin–orbit coupling could lower the edge by anything from almost nothing to about 1.2 eV, and no value from this spectrum is corrected for that. If p, d or f levels of Pu form a band edge, spin–orbit coupling mixes them, which can brighten a weak or forbidden transition, though not one that parity forbids, and can shrink the spread between polarisations. r²SCAN misplaces the f levels of Pu, so the transitions from or to them are unreliable.", "Spin–orbit coupling, which is left out, splits a partly filled f shell, and may change the gap and this spectrum markedly.", "The onsets share the error of HSE06's gap. We have no test on such magnets, and in our tests on four magnetic dioxides of actinides HSE06 missed the measured gap by 0.3 eV on average.", "The remaining notes are on the crystal's structure and ground state.", "A partly filled 5f shell has several states in r²SCAN, and a calculation can end in one that is up to 0.1 eV per atom above the lowest, with another gap and another ranking of the magnetic orders.", "r²SCAN puts the filled 5f levels of plutonium too high and the empty ones too low, so the real gap may be much wider than r²SCAN's, as it was by 1.5 to 2 eV in our tests of three dioxides.", "With spin–orbit coupling a gap in r²SCAN is usually too narrow, so it needn't be nearer the real one than the gap without.", "r²SCAN can choose the wrong magnetic order, or give one to a crystal that really has none."], "caution": "The crystal's structure or ground state is in some doubt; see the notes after the results.", "values": {"refractive_index_at_long_wavelengths": 2.1, "electronic_permittivity": 4.4, "refractive_index_at_589_nm": 2.21, "refractive_index_at_589_nm_by_polarisation": {"across c": 2.26, "along c": 2.11}, "birefringence_at_long_wavelengths": 0.13, "birefringence_at_589_nm": 0.158, "abbe_number": 11, "onset_of_direct_absorption_at_1_per_μm_eV": 3.15, "onset_above_band_gap_eV": 0.11, "onset_of_direct_absorption_at_10_per_μm_eV": 3.38, "direct_absorption_at_589_nm_per_μm": 0, "efficiency_of_an_ideal_solar_cell_0.5_μm_thick_by_direct_absorption_percent": 3.4}, "structure": {"cell": {"a": 5.519, "c": 10.649}, "sites": [["Sr", "2b", 0, 0, 0], ["In", "2c", "1/3", "2/3", 0.25], ["Pu", "2d", "2/3", "1/3", 0.25], ["O", "12i", 0.0232, 0.3749, 0.6444]], "relaxed_in": "r²SCAN", "starting_structure": "a calculated one from the Alexandria database"}, "ground_state": {"method": "r²SCAN", "program": "dft", "energy_above_hull_meV_per_atom": 124, "magnetic_order": "ferromagnetic", "kind_of_order_is_decided_in_this_method": false}, "notes_on_the_results": {"notes": ["Every transition is moved up by 1.14 eV, which makes the least direct gap 3.04 eV, as in HSE06. That is also its band gap.", "The transition across r²SCAN's least direct gap, at Γ, is weak: its Kane energy 2|p|²/m is 0.09 eV, as a mean over polarisations (0.00 across c and 0.28 along c). The first transition at that point whose mean Kane energy is 1 eV or more lies 2.89 eV higher.", "Some polarisation reaches 1 per μm at 3.05 eV, and at 3.21 eV all of them do, a spread of 0.16 eV. By axis, it is first reached at 3.21 eV across c and 3.05 eV along c.", "Up to 10 eV, the mean ε₂, smoothed by 0.1 eV, has peaks of 4.7 at 3.9 eV, 5.3 at 6.2 eV and 7.0 at 6.9 eV.", "Sunlight (AM1.5G) offers 1.7 mA/cm² above the band gap of 3.04 eV, of which a film 500 nm thick on a mirror, with no reflection at its front, absorbs 1.3. With only the radiative loss of a perfect absorber with that gap, a film's efficiency would be 3.4%.", "The remaining notes are on the crystal's structure and ground state.", "The ground state's moments on plutonium are the spins alone, without the orbital moments that spin–orbit coupling brings. The real moments on plutonium, and their order, may be quite different, or they may vanish.", "The magnetic order is undecided, since the lowest states are too close to rank with confidence.", "The gap depends on the order: in r²SCAN and on the same k-points, another state, with opposed spins and no net moment, has a gap that is 0.06 eV wider."]}, "run_times": {"this_property": ["HSE06 single point with band energies, 2 runs (18 atoms, 32 k-points, bands at 1 k-point, spin-polarised): 1.7 to 2.0 min each on 16 vCPUs (Intel Xeon).", "PBEsol+U single point, 2 runs (18 atoms, 12 k-points, spin-polarised): 18 to 20 s each on 4 vCPUs (Intel Xeon).", "PBEsol+U search for the lowest filling of the orbitals (18 atoms, 12 k-points, spin-polarised, light settings): 96 s on 4 vCPUs (Intel Xeon).", "r²SCAN single point with independent-particle optics, 2 runs (18 atoms, 196 k-points, spin-polarised): 37 s (1 k-point for the optics, 61 empty bands) and 7.2 min (93 empty bands, k·p interpolation between the k-points) on 16 vCPUs (Intel Xeon).", "Together these used 3.2 vCPU-hours."]}}